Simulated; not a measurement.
{"material": "amorphous Ga₀.₇Ti₀.₃O₁.₆₅ on Ge", "family": "amorphous insulators on silicon, germanium and other cubic channels", "design": {"channel": "Ge", "host": "Ga", "guest": "Ti", "share": 0.3, "nitrogen": 0}, "what": "one cell of amorphous Ga₀.₇Ti₀.₃O₁.₆₅", "formula": "Ga30Ti13O71", "method": "Quenched from the melt with the learned potential PET-MAD, which also gave the vibrations, and relaxed with its cell in r²SCAN (our DFT code). The gap with vibrations is from one snapshot, so its difference from the gap at rest is noisy. A gap is at Γ. It passes over one filled level for every 20 anions, and up to as many empty ones that are spread over fewer than ten atoms. The optical permittivity is from r²SCAN in VASP.", "check_against_measurements": {"summary": "This method failed its check, against internal photoemission from one group on 12 channels and photoemission from seven groups on silicon. Between channels, a change in the insulator's conduction edge over the channel's valence edge was 0.68 eV off (root mean square), where 0.5 was allowed and predicting no change gives 0.70. A change of insulator was 0.69 eV off for electrons, against 0.64, and 0.87 for holes, against 0.92. Without silica, both were about twice as far off as predicting no change. Against internal photoemission, the conduction edges of insulators other than silica lay 0.5 eV too low on silicon, on average, and 0.5 eV too high on germanium. Barriers for holes were 0.7 eV too high on average, and Al₂O₃'s and HfO₂'s on silicon 0.9 to 2.3 eV too high. Nine of the alloy channels weren't compared, SiGe among them. The channel's gap, which the barrier for electrons subtracts, is unchecked, as are the density, the permittivity and the bonds.", "properties": {}}, "caveats": ["By our own rule, a cell is partly crystallised if its cations' strongest Bragg peak is over half a perfect crystal's. Glassy ones have 0.15 to 0.4 of it, and some lie between.", "The hybrid's gaps of these glasses can miss those of real films by about 2 eV either way. Silica's is 9.9 eV against a measured 8.9 (Afanas'ev and Stesmans, 2000)."], "quench_ps": 14.7, "partly_crystallised": false, "density_g_cm3": 4.435, "optical_permittivity_zz": 3.67, "gap_ev": {"r2scan": 3.651, "hse06": 4.813, "dielectric_dependent_pbe0": 5.789, "dielectric_dependent_pbe0_with_vibrations": 5.594}, "cations": {"Ga": {"anions_around": 4.467, "median_bond_angstrom": 1.877}, "Ti": {"anions_around": 5.308, "median_bond_angstrom": 1.928}}, "largest_force_left_ev_angstrom": 0.069, "structure_from_learned_potential": {"lattice_angstrom": [[11.325, 0.0, 0.0], [0.0, 11.325, 0.0], [0.0, 0.0, 11.325]], "sites_fractional": [["O", 0.4215, 0.8485, 0.2838], ["O", 0.4745, 0.2867, 0.299], ["O", 0.9028, 0.5372, 0.2511], ["O", 0.4538, 0.8381, 0.9951], ["Ga", 0.9433, 0.395, 0.7785], ["Ga", 0.1482, 0.2595, 0.154], ["Ga", 0.4134, 0.9253, 0.7239], ["Ga", 0.7613, 0.5528, 0.3412], ["O", 0.573, 0.6832, 0.1882], ["O", 0.0112, 0.9583, 0.67], ["O", 0.0934, 0.6279, 0.0829], ["Ga", 0.6787, 0.0577, 0.0973], ["O", 0.3019, 0.053, 0.3602], ["O", 0.6713, 0.6478, 0.8127], ["O", 0.5659, 0.4046, 0.5066], ["Ti", 0.5599, 0.7624, 0.8912], ["Ga", 0.9305, 0.7932, 0.7065], ["O", 0.0191, 0.8543, 0.0161], ["O", 0.4528, 0.0412, 0.1393], ["Ga", 0.9309, 0.545, 0.5638], ["O", 0.9318, 0.327, 0.3764], ["Ga", 0.2322, 0.7489, 0.7514], ["O", 0.9244, 0.1424, 0.5434], ["Ga", 0.1973, 0.4026, 0.9103], ["O", 0.7171, 0.2204, 0.4396], ["O", 0.8326, 0.7806, 0.1346], ["Ga", 0.6077, 0.3268, 0.3755], ["O", 0.9136, 0.2786, 0.0958], ["O", 0.5272, 0.0669, 0.382], ["O", 0.9382, 0.3871, 0.6169], ["O", 0.6761, 0.9516, 0.2226], ["O", 0.2822, 0.988, 0.0055], ["O", 0.1258, 0.2816, 0.9918], ["Ga", 0.0639, 0.6412, 0.9127], ["O", 0.2557, 0.6556, 0.3377], ["O", 0.8337, 0.8734, 0.8147], ["O", 0.779, 0.5259, 0.5004], ["O", 0.6607, 0.7417, 0.5864], ["O", 0.5684, 0.3524, 0.8111], ["Ga", 0.4224, 0.9475, 0.4162], ["Ti", 0.9502, 0.6689, 0.1582], ["Ga", 0.1225, 0.0253, 0.7672], ["O", 0.6861, 0.4274, 0.2692], ["Ti", 0.9479, 0.9826, 0.52], ["O", 0.7409, 0.717, 0.344], ["O", 0.5903, 0.0538, 0.962], ["O", 0.0651, 0.7331, 0.7734], ["O", 0.0584, 0.5443, 0.4609], ["Ga", 0.6865, 0.794, 0.2017], ["O", 0.9062, 0.8135, 0.5441], ["Ti", 0.4572, 0.3799, 0.9175], ["Ga", 0.0237, 0.4479, 0.3241], ["Ti", 0.7629, 0.3207, 0.1221], ["O", 0.9009, 0.6583, 0.9544], ["O", 0.1443, 0.393, 0.2423], ["O", 0.3889, 0.2332, 0.9326], ["O", 0.4152, 0.7593, 0.7589], ["Ga", 0.1591, 0.0112, 0.2965], ["Ga", 0.5724, 0.537, 0.1087], ["O", 0.2654, 0.6849, 0.6011], ["Ti", 0.4401, 0.4167, 0.596], ["Ga", 0.7204, 0.2796, 0.8329], ["O", 0.7868, 0.4393, 0.8067], ["Ga", 0.1752, 0.7227, 0.2093], ["O", 0.9047, 0.2484, 0.8315], ["O", 0.3042, 0.4568, 0.0234], ["O", 0.0253, 0.7396, 0.272], ["Ti", 0.6997, 0.9955, 0.844], ["O", 0.7109, 0.1287, 0.7648], ["O", 0.7059, 0.1761, 0.2088], ["O", 0.4068, 0.2569, 0.6214], ["Ga", 0.7719, 0.5651, 0.9136], ["Ga", 0.4251, 0.077, 0.9671], ["O", 0.3176, 0.4629, 0.5104], ["O", 0.868, 0.6312, 0.6847], ["Ga", 0.219, 0.5859, 0.4808], ["O", 0.3079, 0.2354, 0.171], ["O", 0.2423, 0.9126, 0.7524], ["O", 0.8064, 0.0063, 0.9976], ["O", 0.4962, 0.5962, 0.962], ["Ga", 0.4357, 0.7085, 0.5962], ["Ga", 0.7595, 0.8088, 0.4756], ["Ti", 0.3371, 0.2149, 0.7546], ["Ga", 0.1223, 0.9814, 0.0464], ["Ga", 0.3386, 0.6177, 0.0027], ["Ga", 0.4137, 0.1398, 0.2685], ["O", 0.7101, 0.2585, 0.9933], ["O", 0.1896, 0.1676, 0.7301], ["O", 0.4145, 0.0698, 0.7945], ["Ti", 0.8623, 0.2768, 0.5038], ["Ga", 0.3893, 0.375, 0.1805], ["O", 0.4713, 0.6718, 0.4391], ["O", 0.0979, 0.1004, 0.1705], ["Ga", 0.9824, 0.2023, 0.9629], ["O", 0.0559, 0.979, 0.4104], ["O", 0.5831, 0.898, 0.7839], ["O", 0.0546, 0.061, 0.9173], ["O", 0.5171, 0.5661, 0.6539], ["O", 0.6809, 0.8045, 0.9803], ["Ga", 0.6879, 0.0717, 0.3521], ["Ti", 0.6818, 0.6037, 0.6539], ["O", 0.437, 0.5225, 0.2231], ["O", 0.1969, 0.8907, 0.1877], ["O", 0.4297, 0.8836, 0.5627], ["Ti", 0.4239, 0.6753, 0.2935], ["O", 0.7274, 0.4998, 0.0562], ["O", 0.0626, 0.4785, 0.8516], ["Ti", 0.3699, 0.8917, 0.1178], ["Ti", 0.8628, 0.8505, 0.9798], ["O", 0.3229, 0.7158, 0.13], ["O", 0.7786, 0.9695, 0.4468], ["O", 0.3192, 0.3889, 0.7976], ["O", 0.2321, 0.6536, 0.888], ["O", 0.5194, 0.3788, 0.0695]]}, "structure_after_r2scan": {"lattice_angstrom": [[11.425, 0.063, -0.071], [0.063, 11.237, -0.102], [-0.071, -0.102, 11.229]], "sites_fractional": [["O", 0.4207, 0.8494, 0.2849], ["O", 0.4794, 0.286, 0.2956], ["O", 0.9013, 0.5379, 0.2512], ["O", 0.4525, 0.8326, 0.9962], ["Ga", 0.942, 0.3941, 0.7787], ["Ga", 0.1492, 0.2609, 0.156], ["Ga", 0.408, 0.9226, 0.7273], ["Ga", 0.7592, 0.5571, 0.3367], ["O", 0.5704, 0.6828, 0.1865], ["O", 0.0067, 0.9575, 0.6724], ["O", 0.091, 0.6296, 0.0835], ["Ga", 0.681, 0.0628, 0.0974], ["O", 0.3031, 0.0555, 0.365], ["O", 0.6698, 0.6497, 0.8122], ["O", 0.5712, 0.4009, 0.5079], ["Ti", 0.5582, 0.7606, 0.8914], ["Ga", 0.9281, 0.7948, 0.7065], ["O", 0.02, 0.8569, 0.0131], ["O", 0.4495, 0.0409, 0.1412], ["Ga", 0.929, 0.5481, 0.5646], ["O", 0.9247, 0.3269, 0.372], ["Ga", 0.2275, 0.7464, 0.7517], ["O", 0.9337, 0.1417, 0.5394], ["Ga", 0.1977, 0.4018, 0.912], ["O", 0.7191, 0.2184, 0.4421], ["O", 0.8409, 0.791, 0.1398], ["Ga", 0.6124, 0.3256, 0.3722], ["O", 0.9166, 0.2807, 0.0971], ["O", 0.5289, 0.0657, 0.3859], ["O", 0.9334, 0.3887, 0.6155], ["O", 0.6746, 0.9541, 0.2195], ["O", 0.2825, 0.9876, 0.0054], ["O", 0.126, 0.2829, 0.9927], ["Ga", 0.0623, 0.6412, 0.9132], ["O", 0.2576, 0.6525, 0.3373], ["O", 0.8275, 0.871, 0.8153], ["O", 0.7775, 0.5352, 0.4983], ["O", 0.6635, 0.7477, 0.5826], ["O", 0.5685, 0.3533, 0.8085], ["Ga", 0.424, 0.9485, 0.4197], ["Ti", 0.9503, 0.671, 0.1629], ["Ga", 0.1218, 0.0269, 0.7659], ["O", 0.6856, 0.4282, 0.2669], ["Ti", 0.9507, 0.9792, 0.5172], ["O", 0.7402, 0.7203, 0.3336], ["O", 0.5884, 0.0564, 0.9637], ["O", 0.0624, 0.7317, 0.7731], ["O", 0.0578, 0.5415, 0.4649], ["Ga", 0.6836, 0.7954, 0.1816], ["O", 0.908, 0.8075, 0.5409], ["Ti", 0.4583, 0.3867, 0.9131], ["Ga", 0.0194, 0.4461, 0.3263], ["Ti", 0.7666, 0.3222, 0.1238], ["O", 0.8996, 0.6604, 0.9559], ["O", 0.1419, 0.3943, 0.2471], ["O", 0.3871, 0.2369, 0.9307], ["O", 0.413, 0.7573, 0.762], ["Ga", 0.1614, 0.0122, 0.2996], ["Ga", 0.5735, 0.5331, 0.1097], ["O", 0.2629, 0.6836, 0.6003], ["Ti", 0.4455, 0.415, 0.5952], ["Ga", 0.7207, 0.2807, 0.8315], ["O", 0.787, 0.4383, 0.8082], ["Ga", 0.1759, 0.7211, 0.2099], ["O", 0.9053, 0.2462, 0.8285], ["O", 0.3031, 0.4568, 0.028], ["O", 0.0294, 0.738, 0.2783], ["Ti", 0.6981, 0.9967, 0.8448], ["O", 0.7083, 0.1277, 0.7629], ["O", 0.7096, 0.181, 0.2109], ["O", 0.4092, 0.2563, 0.6231], ["Ga", 0.771, 0.5681, 0.9135], ["Ga", 0.4237, 0.0815, 0.9714], ["O", 0.322, 0.4614, 0.5101], ["O", 0.8645, 0.632, 0.6888], ["Ga", 0.2186, 0.5816, 0.4779], ["O", 0.3074, 0.2353, 0.1728], ["O", 0.2386, 0.9109, 0.7508], ["O", 0.8037, 0.0069, 0.9961], ["O", 0.4929, 0.5866, 0.9575], ["Ga", 0.4306, 0.7065, 0.5961], ["Ga", 0.7624, 0.8083, 0.4689], ["Ti", 0.3364, 0.2149, 0.7546], ["Ga", 0.1243, 0.9824, 0.0462], ["Ga", 0.339, 0.6166, 0.0013], ["Ga", 0.413, 0.1403, 0.2732], ["O", 0.7144, 0.2585, 0.9924], ["O", 0.1893, 0.1684, 0.7287], ["O", 0.412, 0.0684, 0.7968], ["Ti", 0.8642, 0.274, 0.5024], ["Ga", 0.392, 0.3727, 0.1753], ["O", 0.472, 0.6707, 0.4398], ["O", 0.0996, 0.1019, 0.1736], ["Ga", 0.9834, 0.2049, 0.9625], ["O", 0.0614, 0.9717, 0.4117], ["O", 0.5817, 0.8942, 0.7895], ["O", 0.0562, 0.0625, 0.9169], ["O", 0.5189, 0.5689, 0.6516], ["O", 0.6787, 0.7977, 0.9943], ["Ga", 0.688, 0.0695, 0.3531], ["Ti", 0.6818, 0.6091, 0.6474], ["O", 0.4407, 0.5199, 0.2234], ["O", 0.1975, 0.8904, 0.1876], ["O", 0.4267, 0.8823, 0.5653], ["Ti", 0.4251, 0.6741, 0.2923], ["O", 0.7277, 0.5023, 0.056], ["O", 0.062, 0.4772, 0.8519], ["Ti", 0.3687, 0.8911, 0.1197], ["Ti", 0.8653, 0.8501, 0.9814], ["O", 0.3224, 0.7144, 0.1307], ["O", 0.784, 0.97, 0.4459], ["O", 0.3181, 0.3918, 0.7983], ["O", 0.23, 0.6514, 0.8878], ["O", 0.5205, 0.3747, 0.0659]]}, "run_times": ["r²SCAN and HSE06 on the channel's crystal in our DFT code (8 atoms): 44 s on 16 vCPUs (Intel Xeon).", "melt, quench and vibrations of the glass with PET-MAD, 6 runs (114 atoms): 1,312 to 3,942 s each on 4 vCPUs (AMD EPYC, Intel Xeon).", "r²SCAN relaxation of the glass in our DFT code, 6 runs (114 atoms): 257 to 960 s each on 16 vCPUs (AMD EPYC, Intel Xeon).", "levels of the glass in our DFT code, once with HSE06 and twice with dielectric-dependent PBE0, 6 runs (114 atoms): 387 to 901 s each on 16 vCPUs (AMD EPYC, Intel Xeon).", "melt and quench of the insulator on the channel with PET-MAD, 10 runs (247 atoms): 592 to 2,670 s each on 16 vCPUs (AMD EPYC, Intel Xeon).", "r²SCAN relaxation of the stack in our DFT code, 10 runs (247 atoms): 220 to 1,071 s each on 16 vCPUs (AMD EPYC, Intel Xeon)."]}